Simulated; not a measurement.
{"formula": "ZnCr2SnO6", "space_group": "R3", "property": "electric field gradients and quadrupole couplings", "method": {"name": "r²SCAN+U (U = 1 eV on Cr)", "program": "dft", "known_error": "In our tests on 74 crystals, none a known magnet or with a U, 83 quadrupole couplings lay typically 10% from the measured ones, but small ones can be far off, and in four salts with nearly degenerate d orbitals Fe's Mössbauer splittings were mostly 1.6 to 3 times too large."}, "notes": ["The gradients are for atoms at rest. Vzz is the tensor's principal value of largest size. A coupling is the size of eQVzz/h, for the isotope's tabulated quadrupole moment Q (Stone, IAEA, INDC(NDS)-0833, 2021). A site's number counts its element's sites in the structure's order.", "Spin–orbit coupling is left out, which can move the gradients at and beside Sn. In our tests it moved some heavy elements' by next to nothing, and Bi's in Bi₂Se₃ by over half.", "The gradients are those of the magnetic state, whose order, uneven filling of the orbitals or slight distortion can give a site a gradient or an asymmetry that the structure's symmetry forbids. Where it makes a site's atoms differ, the largest is given. An NQR line leaves out the hyperfine field of that order, which would split it.", "The remaining notes are on the crystal's structure and ground state.", "In our tests on oxides, the gap in r²SCAN with a U missed measured ones by 0.5 eV on average, and was about as often too wide as too narrow.", "r²SCAN+U can choose the wrong magnetic order, or give one to a crystal that really has none."], "structure": {"cell": {"a": 5.142, "c": 13.744}, "sites": [["Zn", "3a", 0, 0, 0], ["Cr", "3a", 0, 0, 0.2149], ["Cr", "3a", 0, 0, 0.7165], ["Sn", "3a", 0, 0, 0.5111], ["O", "9b", 0.0388, 0.6853, 0.7877], ["O", "9b", 0.047, 0.3574, 0.2858]], "relaxed_in": "r²SCAN+U (U = 1 eV on Cr)", "starting_structure": "a calculated one from the Alexandria database"}, "values": {"sites": {"Zn": {"Vzz_1e21_V_per_m2": 4.81, "asymmetry": 0.0, "Vzz_axis": "along c", "isotope": "67Zn", "quadrupole_coupling_size_MHz": 14.2, "highest_NQR_line_MHz": 4.25}, "Cr1": {"Vzz_1e21_V_per_m2": 0.068, "asymmetry": 0.0, "isotope": "53Cr", "quadrupole_coupling_size_MHz": 0.247, "highest_NQR_line_MHz": 0.124}, "Cr2": {"Vzz_1e21_V_per_m2": 0.113, "asymmetry": 0.0, "isotope": "53Cr", "quadrupole_coupling_size_MHz": 0.408, "highest_NQR_line_MHz": 0.204}, "Sn": {"Vzz_1e21_V_per_m2": 6.28, "asymmetry": 0.0}, "O1": {"Vzz_1e21_V_per_m2": -6.58, "asymmetry": 0.57, "isotope": "17O", "quadrupole_coupling_size_MHz": 4.07, "highest_NQR_line_MHz": 1.16}, "O2": {"Vzz_1e21_V_per_m2": -3.75, "asymmetry": 0.35, "isotope": "17O", "quadrupole_coupling_size_MHz": 2.32, "highest_NQR_line_MHz": 0.681}}}, "ground_state": {"method": "r²SCAN+U", "program": "dft", "energy_above_hull_meV_per_atom": 104, "magnetic_order": "ferromagnetic"}, "run_times": {"this_property": ["r²SCAN+U single point with electric field gradients (10 atoms, 8×8×8 k-mesh, spin-polarised): 20 s on 16 vCPUs (AMD EPYC)."]}}